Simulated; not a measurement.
{"formula": "ThSiO4", "space_group": "P2_1/c", "property": "band gap under pressure", "method": {"name": "r²SCAN, from cells of slightly less and more volume with the shape and atoms relaxed, at 0 K", "program": "dft", "known_error": "In our tests of r²SCAN on nine mostly stiff crystals without moments, the gap's dE/d ln V was on average 1.0 eV from the measured one and its dE/dP 7 meV per GPa, though a soft crystal's error per GPa can be many times that."}, "notes": ["The slopes leave out spin–orbit coupling, which can change them.", "The remaining notes are on the crystal's structure and ground state.", "A real form can lie above another if it is made at high pressure or temperature. DFT can also misrank two forms, as r²SCAN puts rutile above anatase, and hcp Co above bcc.", "The gap in r²SCAN is typically 20 to 30% too narrow, by our tests."], "values": {"gap_slope_with_pressure_meV_per_GPa": 35.1, "gap_slope_with_log_volume_eV": -5.73, "least_direct_gap_slope_with_log_volume_eV": -6.32, "hydrostatic_bulk_modulus_GPa": 163}, "structure": {"cell": {"a": 6.511, "b": 6.983, "c": 8.101, "beta": 125.88}, "sites": [["Th", "4e", 0.1853, 0.1541, 0.2834], ["Si", "4e", 0.3097, 0.6622, 0.1978], ["O", "4e", 0.1076, 0.6611, 0.6118], ["O", "4e", 0.1767, 0.002, 0.7485], ["O", "4e", 0.3455, 0.6052, 0.0212], ["O", "4e", 0.3991, 0.2138, 0.12]], "relaxed_in": "r²SCAN", "starting_structure": "a measured one from the Crystallography Open Database"}, "ground_state": {"method": "r²SCAN", "program": "dft", "energy_above_hull_meV_per_atom": 13, "band_gap_eV": 5.36, "band_gap_with_spin_orbit_eV": 5.35, "magnetic_order": "none"}, "notes_on_the_results": {"notes": ["With 2% less and more volume (steps of 0.02 in ln V), and the shape and atoms relaxed, the pressure changes by +3.41 and −3.11 GPa, which is a bulk modulus of 163 GPa. Each 1% of volume changes a by 0.28%, b by 0.32% and c by 0.28%, and the angles too.", "The r²SCAN gap changes by +112 meV when squeezed and by −117 meV when stretched, so dE/d ln V is −5.73 eV and dE/dP is 35.1 meV per GPa.", "The least direct gap changes by +125 meV when squeezed and by −128 meV when stretched, so its dE/d ln V is −6.32 eV and its dE/dP is 38.8 meV per GPa.", "The remaining notes are on the crystal's structure and ground state.", "The crystal lies 13 meV per atom above another structure of this formula, a measured one (COD 9007624) in space group I4_1/amd."]}, "run_times": {"this_property": ["r²SCAN relaxation in a fixed cell, 7 runs (24 atoms, 150 k-points): from 19 s (2 steps) to 35 s (5 steps) on 16 vCPUs (AMD EPYC), summing to 3.2 min.", "r²SCAN single point with band energies, 3 runs (24 atoms, 36 k-points): from 11 s (bands at 63 k-points) to 14 s (bands at 58 k-points) on 16 vCPUs (AMD EPYC), summing to 36 s.", "Together these used 60 vCPU-minutes."]}}